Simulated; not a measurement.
{"formula": "Mn3Se2S4", "space_group": "P3m1", "property": "magnetocrystalline anisotropy and orbital moments", "method": {"name": "r²SCAN with spin–orbit coupling, in the projected form, by second variation, summed by tetrahedra", "program": "dft", "known_error": "On 20 ferromagnetic metals in our tests, given their measured structures and orders, it had the measured easy direction for 16 and the anisotropy constant within a factor of two for 10, but another order can reverse its sign. r²SCAN has no unique form for spins that can tilt. On 60 random magnets with small cells, in the DFT code but with smearing, older PAW data and coarser k-meshes, the spin–orbit part in its multicollinear form, which we trust less, differed from the projected form's by a median of 21%, and had the other sign for 6. In the projected form, second variation came within 10% of self-consistent runs for 56 of the 58 of those that had both."}, "notes": ["The anisotropy is for 0 K, and includes the dipolar energy. We haven't tested the orbital moments against measurements.", "An element's sites are numbered as they come in the structure.", "The remaining notes are on the crystal's structure and ground state.", "r²SCAN+rVV10 can give a metal moments that are too large, or that the real one lacks, and can choose the wrong order.", "r²SCAN's large moments on Mn made several metals' volumes over 5% too large in our tests."], "caution": "Some of these results are doubtful; see the notes after them.", "structure": {"cell": {"a": 3.423, "c": 16.996}, "sites": [["Mn", "1a", 0, 0, 0], ["Mn", "1a", 0, 0, 0.3194], ["Mn", "1a", 0, 0, 0.6612], ["Se", "1b", "1/3", "2/3", 0.575], ["Se", "1b", "1/3", "2/3", 0.9137], ["S", "1b", "1/3", "2/3", 0.2441], ["S", "1c", "2/3", "1/3", 0.0739], ["S", "1c", "2/3", "1/3", 0.395], ["S", "1c", "2/3", "1/3", 0.7353]], "relaxed_in": "r²SCAN+rVV10", "starting_structure": "a calculated one, made by putting other elements into a structure from the Materials Project or the Crystallography Open Database and relaxing it with the learned potential PET-OMat"}, "values": {"anisotropy_constant_MJ_per_m3": -0.073, "anisotropy_energy_meV_per_magnetic_atom": -0.026, "easy_plane_at_right_angles_to": "c", "direction_is_clear_of_the_k_point_error": false, "spin_magnetisation_T": 0.61, "orbital_moments_μB": {"spins along c": {"Mn1": 0.017, "Mn2": 0.003, "Mn3": 0.017, "Se1": 0.011, "Se2": 0.013, "S2": 0.004}, "spins along a": {"Mn1": 0.015, "Mn2": 0.003, "Mn3": 0.015, "Se1": 0.011, "Se2": 0.013, "S2": 0.003}}}, "ground_state": {"method": "r²SCAN+rVV10", "program": "dft", "energy_above_hull_meV_per_atom": 7, "magnetic_order": "ferromagnetic", "kind_of_order_is_decided_in_this_method": false}, "notes_on_the_results": {"notes": ["Spin–orbit coupling is added to the collinear state by second variation. In r²SCAN the spin moments within atomic spheres are Mn1 3.06, Mn2 3.09, Mn3 3.07, Se1 −0.14, Se2 −0.14, S1 −0.12, S2 −0.08, S3 −0.11, S4 −0.07 μB.", "The spins come out lying in the plane at right angles to c. Along c they cost 0.0260 meV per magnetic atom more, so K = −0.073 MJ/m³, to within about 0.044 from the k-points and how they are summed. K is too near its error, so which direction is easier isn't settled.", "In meV per magnetic atom, the energy along a less that along c is made of +0.030 from spin–orbit coupling in second variation with smearing, −0.004 from removing the smearing and −0.052 from the dipolar fields between the atoms (without a sample's shape). Half the change in each element's spin–orbit energy is Mn −0.025, Se +0.049, S +0.005. That splits what two elements cause together equally between them, and would add up to the first part if second order were exact.", "Orbital moments are means over a site's atoms, projected on orthogonalised (Löwdin) atomic orbitals, in second variation, and positive where parallel to the atom's spin.", "The anisotropy field 2|K|/M would be 0.300 T, but no field, magnetic hardness or energy product is given as a value, since K's sign isn't settled.", "The dipolar part is summed over the spin density of the run without spin–orbit coupling. It leaves out each atom's field on itself, taking an atom to be all the points that lie nearest to it. With touching spheres as the atoms, it would be −0.050 meV per magnetic atom, in place of −0.052.", "In its projected form, r²SCAN sees the spin density only along the direction that is being tested, so a tilt of the spins away from that direction has no exchange field.", "The finest k-mesh has 2,304 points. The directions' energies are summed on it by tetrahedra, which have no smearing but converge more slowly with the k-mesh. The density, the spin and orbital moments and the elements' shares have a Gaussian smearing of 0.1 eV. The PAW data and the cutoff, of 528 eV, are the defaults of the DFT code.", "The remaining notes are on the crystal's structure and ground state.", "The crystal's relaxation moved far from the starting structure.", "The magnetic order is undecided, since the lowest states are too close to rank with confidence.", "The ground state's bands, in r²SCAN+rVV10, touch or overlap only slightly, and that functional can close a real gap."]}, "run_times": {"this_property": ["r²SCAN single point (9 atoms, 288 k-points, spin-polarised): 37 s on 4 vCPUs (Intel Xeon).", "NumPy and SciPy, dipolar sum over the spin density: 7 s on 4 vCPUs (Intel Xeon).", "r²SCAN single point with force-theorem magnetic anisotropy, continued from the converged state, 2 runs (9 atoms, 288 k-points, spin-polarised): 82 s and 3.7 min (2,304-point k-mesh for the non-self-consistent bands) on 4 vCPUs (Intel Xeon).", "Together these used 23 vCPU-minutes."]}}